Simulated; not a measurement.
{"formula": "CuMgAuO4", "space_group": "Imma", "property": "effective masses", "method": {"name": "r²SCAN without spin–orbit coupling or phonons, as the bare bands' conductivity masses, averaged over each edge's carriers at 300 K", "program": "The DFT code and BoltzTraP2 26.3.1", "known_error": "We have no test on the edges of a gap that may lie between d levels, whose masses depend strongly on the functional."}, "notes": ["A carrier's mass is the harmonic mean over directions.", "The distance to the next band is the least at one k-point, among the states within 0.1 eV of the edge.", "Spin–orbit coupling on its heavy atoms can change the masses markedly.", "Values are capped at 50 mₑ. A heavier mass is only rough, and the interpolation's noise can make it far too light.", "Coordinates of k are in the reciprocal axes of the conventional cell.", "The remaining notes are on the crystal's structure and ground state.", "r²SCAN binds monovalent Cu in oxides too weakly against divalent Cu and the metal, by about 0.1 eV for each Cu atom in our test against measurement. So it makes Cu₂O unstable against CuO and Cu, though the real one is stable.", "r²SCAN puts Cu's and Ag's filled d levels too high, so such a compound's gap is typically 0.8 to 1.5 eV too narrow, and can close."], "caution": "Some of these results are doubtful; see the notes after them.", "structure": {"cell": {"a": 5.453, "b": 5.789, "c": 11.821}, "sites": [["Cu", "4c", 0.25, 0.25, 0.25], ["Mg", "4e", 0, 0.25, 0.6434], ["Au", "4a", 0, 0, 0], ["O", "8h", 0, 0.0401, 0.2646], ["O", "8i", 0.2376, 0.25, 0.9671]], "relaxed_in": "r²SCAN", "starting_structure": "a calculated one from the Alexandria database"}, "values": {"electron_mass_mₑ": 1.5, "electron_masses_by_direction_mₑ": {"along a": 0.81, "along b": 1.2, "along c": "over 50"}, "electron_density_of_states_mass_mₑ": 5.7, "effective_density_of_conduction_states_at_300_K_per_cm3": 3.4e+20, "conduction_bottom_at": "near k = (0.42, 0.49, 0.04)", "distance_to_the_next_conduction_band_eV": 0.0, "hole_mass_mₑ": 2.2, "hole_masses_by_direction_mₑ": {"along b": 1.0, "along a": 2.5, "along c": "over 50"}, "hole_density_of_states_mass_mₑ": 4.9, "effective_density_of_valence_states_at_300_K_per_cm3": 2.7e+20, "valence_top_at": "zone-boundary point k = (0.5, 0, 0.5)", "distance_to_the_next_valence_band_eV": 0.32}, "ground_state": {"method": "r²SCAN", "program": "dft", "energy_above_hull_meV_per_atom": 93, "magnetic_order": "none"}, "notes_on_the_results": {"notes": ["The conduction band comes within 0.02 eV of its bottom at a point near k = (0.42, 0.5, 0.5) too.", "Electrons, whose edge lies at a point near k = (0.42, 0.49, 0.04): 0.81 mₑ along a, 1.24 along b and over 120 along c, with a harmonic mean of 1.46. Their band comes within 0.02 eV of that edge at a point near k = (0.42, 0.5, 0.5). Their density-of-states mass, with all bands and valleys, is 5.68 mₑ. At the edge's own wavevector, the next band lies 0.19 eV higher. Among the states within 0.1 eV of the edge, that vertical distance falls to zero.", "Holes, whose edge lies at the zone-boundary point k = (0.5, 0, 0.5): 1.01 mₑ along b, 2.51 along a and 1300 along c, with a harmonic mean of 2.16. Their density-of-states mass, with all bands and valleys, is 4.92 mₑ. At the edge's own wavevector, the next band lies 0.52 eV lower. Among the states within 0.1 eV of the edge, that vertical distance falls to about 0.32 eV.", "The gap of these bands, 0.19 eV, is well under HSE06's with spin–orbit coupling, 1.42, but HSE06 can overstate the gaps of such compounds, so either may be the nearer."]}, "run_times": {"this_property": ["r²SCAN single point with band energies, 2 runs (14 atoms, 128 k-points): 12 s (bands at 2 k-points) and 20 s (bands at 59 k-points) on 4 vCPUs (AMD EPYC).", "r²SCAN single point with band energies, 5 runs (14 atoms, 128 k-points): from 13 s (bands at 264 k-points) to 23 s (bands at 320 k-points) on 16 vCPUs (AMD EPYC), summing to 86 s.", "BoltzTraP2, band interpolation and Boltzmann transport (14 atoms, 4 bands, 821 irreducible k-points): 31 s on 4 vCPUs (AMD EPYC).", "Together these used 27 vCPU-minutes."]}}